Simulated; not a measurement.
{"formula": "Tl2CaFe3F12", "space_group": "C2/m", "property": "Bader charges", "method": {"name": "r²SCAN+U (U = 2.5 eV on Fe), with Bader's analysis of the density", "program": "our DFT code", "known_error": "In our tests on over 100 crystals, our DFT code's and VASP's mean charges of an element differed by 0.01 e in the median, and by about 0.3 e at most, in perchlorates, where our DFT code's match a calculation with all the electrons."}, "notes": ["Sites are numbered by element in the order of the structure's list, and are given only where an element's atoms differ by 0.05 e or more.", "A Bader charge is not an oxidation state: in a salt it's usually smaller, and in an alloy it also counts how the atoms share the space.", "Our own script averages the atoms' charges, and gives any maximum of the density on a bond between two like atoms of a non-metal or metalloid to those atoms.", "The values leave out spin–orbit coupling.", "The remaining notes are on the crystal's structure and ground state.", "In our tests on five chlorides and bromides, the gap in r²SCAN with a U was up to 1.5 eV too narrow. We have tested no fluoride, whose gap may be several eV too narrow.", "r²SCAN+U can choose the wrong magnetic order, or give one to a crystal that really has none.", "With a U, an order of the d orbitals can distort a crystal far more than it really does."], "caution": "The crystal's structure or ground state is in some doubt; see the notes after the results.", "values": {"mean_charges_e": {"Tl": 0.91, "Ca": 1.7, "Fe": 1.97, "F": -0.78}, "charges_of_unlike_sites_e": {"Fe1": 1.62, "Fe2": 2.14, "F1": -0.81, "F2": -0.76, "F3": -0.78, "F4": -0.79}, "mean_basin_volumes_Å3": {"Tl": 34.7, "Ca": 12.1, "Fe": 8.0, "F": 15.5}}, "structure": {"cell": {"a": 12.961, "b": 7.529, "c": 7.412, "beta": 123.89}, "sites": [["Tl", "4i", 0.3341, 0, 0.1586], ["Ca", "2a", 0, 0, 0], ["Fe", "2c", 0, 0, 0.5], ["Fe", "4f", 0.25, 0.25, 0.5], ["F", "4i", 0.0951, 0, 0.8209], ["F", "4i", 0.2955, 0, 0.568], ["F", "8j", 0.1053, 0.2165, 0.5047], ["F", "8j", 0.1576, 0.1947, 0.1931]], "relaxed_in": "r²SCAN+U (U = 2.5 eV on Fe)", "starting_structure": "a calculated one from the Alexandria database"}, "ground_state": {"method": "r²SCAN+U", "program": "our DFT code", "energy_above_hull_meV_per_atom": 32, "magnetic_order": "ferrimagnetic", "kind_of_order_is_decided_in_this_method": false}, "notes_on_the_results": {"notes": ["The basins leave out 3% of the cell, where the density is under 0.001 electrons per bohr³.", "The remaining notes are on the crystal's structure and ground state.", "The crystal's relaxation began in space group R-3m with 18 atoms in the primitive cell, and didn't keep that symmetry.", "The magnetic order is undecided, since the lowest states are too close to rank with confidence."]}, "run_times": {"this_property": ["Our DFT code, r²SCAN+U single point with Bader charges (18 atoms, 128 k-points, spin-polarised): 1.7 min on 16 vCPUs (Intel Xeon)."]}}